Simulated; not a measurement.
{"formula": "CsGeCl3", "space_group": "R3m", "property": "Bader charges", "method": {"name": "r²SCAN+rVV10, with Bader's analysis of the density", "program": "our DFT code", "known_error": "In our tests on over 100 crystals, our DFT code's and VASP's mean charges of an element differed by 0.01 e in the median, and by about 0.3 e at most, in perchlorates, where our DFT code's match a calculation with all the electrons."}, "notes": ["A Bader charge is not an oxidation state: in a salt it's usually smaller, and in an alloy it also counts how the atoms share the space.", "Our own script averages the atoms' charges, and gives any maximum of the density on a bond between two like atoms of a non-metal or metalloid to those atoms.", "The remaining notes are on the crystal's structure and ground state.", "The gap of a halide in r²SCAN+rVV10 is typically 25 to 35% too narrow, by our tests."], "values": {"mean_charges_e": {"Cs": 0.89, "Ge": 1.15, "Cl": -0.68}, "mean_basin_volumes_Å3": {"Cs": 39.7, "Ge": 16.9, "Cl": 32.4}}, "structure": {"cell": {"a": 7.573, "c": 9.294}, "sites": [["Cs", "3a", 0, 0, 0], ["Ge", "3a", 0, 0, 0.4859], ["Cl", "9b", 0.1534, 0.8466, 0.3485]], "relaxed_in": "r²SCAN+rVV10", "starting_structure": "a calculated one from the Materials Project"}, "ground_state": {"method": "r²SCAN+rVV10", "program": "our DFT code", "energy_above_hull_meV_per_atom": 0, "magnetic_order": "none"}, "run_times": {"this_property": ["Our DFT code, r²SCAN+rVV10 single point with Bader charges (5 atoms, 256 k-points): 10 s on 4 vCPUs (AMD EPYC)."]}}